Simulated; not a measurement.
{"series": "Responses to fields and strains: HfO2 with 2 La on cation sites, 1 anion vacancy and n uncompensated anion vacancies, in a cell of 32 formula units, stress-free", "what_changes": "the number n", "about": "These values are gathered from the members' own records, and the series may have further members that aren't given here. A pair of members is compared in the methods that have both. The methods disagree on it if two put it in opposite orders, each by more than any stated margin, and it's otherwise too close to tell if one is within that margin. Signs are counted likewise. A percentage is null where the mean size is within the margin. Agreement between methods doesn't show that they're right.", "quantities": [{"quantity": "the polar phase's mean static permittivity"}, {"quantity": "the polar phase's e33, in C/m²"}, {"quantity": "the polar phase's d33 with its plane clamped, in pm/V"}, {"quantity": "the tetragonal phase's mean static permittivity", "methods_and_checks": ["DFT, for one domain at 0 K, from structures that the learned potential PET-MAD proposed. Each functional has its own relaxations. Against measurements, the static permittivity of stress-free cells in r²SCAN+rVV10 had errors of −31 to +145% (8 values) in HfO2 and its alloys and −11 to +27% (6 values) in ZrO2 and its alloys."], "agreement": {"margin": 0.3, "all methods": {"on_each_pair's_order": {"agree": 1, "disagree": 1, "too_close_to_tell": 1}}, "r²SCAN against r²SCAN+rVV10": {"on_each_pair's_order": {"agree": 3, "disagree": 0}, "mean_difference": -2.47, "mean_absolute_difference_as_percent_of_the_mean_size": 7.1}, "PBEsol against r²SCAN+rVV10": {"on_each_pair's_order": {"agree": 3, "disagree": 0}, "mean_difference": 0.7, "mean_absolute_difference_as_percent_of_the_mean_size": 3.0}, "LDA against r²SCAN+rVV10": {"on_each_pair's_order": {"agree": 2, "disagree": 0, "too_close_to_tell": 1}, "mean_difference": -3.13, "mean_absolute_difference_as_percent_of_the_mean_size": 9.0}, "HSE06 against r²SCAN+rVV10": {"on_each_pair's_order": {"agree": 1, "disagree": 1, "too_close_to_tell": 1}, "mean_difference": -0.633, "mean_absolute_difference_as_percent_of_the_mean_size": 7.7}}}, {"quantity": "the monoclinic phase's mean static permittivity"}]}